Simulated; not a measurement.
{"formula": "Ba2GdCu3O7", "space_group": "Pmmm", "property": "magnetic moments under pressure", "method": {"name": "r²SCAN, from cells of slightly less and more volume with the shape and atoms relaxed, at 0 K", "program": "dft", "known_error": "In our tests of r²SCAN on three strongly magnetic metals, the net moment's fall with pressure was within 12% of the measured one in two of them, but three times too small in YFe₂, and in 29 crystals whose d ln m/d ln V was 1 or more, another meta-GGA found no magnetic order in half, and typically differed by a factor of two in the rest."}, "notes": ["The remaining notes are on the crystal's structure and ground state.", "Without a U, r²SCAN can turn an insulating oxide or halide with moments into a metal.", "r²SCAN can give a metal moments that are too large, or that the real one lacks, and can choose the wrong order."], "structure": {"cell": {"a": 3.838, "b": 3.88, "c": 11.662}, "sites": [["Ba", "2q", 0, 0, 0.3187], ["Gd", "1a", 0, 0, 0], ["Cu", "1h", 0.5, 0.5, 0.5], ["Cu", "2t", 0.5, 0.5, 0.1479], ["O", "1d", 0.5, 0, 0.5], ["O", "2r", 0, 0.5, 0.1254], ["O", "2s", 0.5, 0, 0.1253], ["O", "2t", 0.5, 0.5, 0.3416]], "relaxed_in": "r²SCAN", "starting_structure": "a calculated one from the Materials Project"}, "values": {"log_moment_slope_with_log_volume": 0.12, "hydrostatic_bulk_modulus_GPa": 122}, "measured": ["Measured: bulk modulus 155 GPa (powder, oxygen-deficient O7-δ, high-pressure X-ray diffraction).", "Measured: bulk modulus 155 GPa (powder, oxygen content 7-δ, high-pressure X-ray diffraction)."], "ground_state": {"method": "r²SCAN", "program": "dft", "energy_above_hull_meV_per_atom": 6, "magnetic_order": "antiferromagnetic"}, "notes_on_the_results": {"notes": ["With 2% less and more volume (steps of 0.02 in ln V), and the shape and atoms relaxed, in the same magnetic order, the pressure changes by +2.59 and −2.30 GPa, which is a bulk modulus of 122 GPa. Each 1% of volume changes a by 0.24%, b by 0.21% and c by 0.54%.", "The integral of the spin density's size, which is 0.63 μB per atom, changes by −0.25% when squeezed and by +0.22% when stretched, so d ln m/d ln V is 0.12."]}, "run_times": {"this_property": ["r²SCAN relaxation in a fixed cell, 6 runs (26 atoms, 243 k-points, spin-polarised): from 92 s (3 steps) to 2.3 min (4 steps) on 16 vCPUs (AMD EPYC), summing to 11 min."]}}